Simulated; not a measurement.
{"formula": "Ba2RuIrO6", "space_group": "R-3m", "property": "Mössbauer parameters", "of": {"nucleus": "99Ru"}, "method": {"name": "r²SCAN", "program": "dft", "known_error": "In our tests its isomer shifts missed 11 measured ones by 0.06 mm/s on average, of a range of 1.9."}, "notes": ["The parameters are for atoms at rest. Velocities are for the γ ray of 89.4 keV. The coupling is eQVzz, for the excited level's tabulated quadrupole moment Q of +231 mb (Stone, IAEA, INDC(NDS)-0833, 2021).", "The hyperfine field rests on the calculated magnetic order, leaves out its orbital and dipolar parts, which can be as large, and isn't given as a value. In our tests on two oxides, with parallel spins, it was 0.9 and 2.9 times the measured one.", "The isomer shift is against Ru metal, from the density at the nucleus by a straight line that is fitted to the measured shifts of 11 sites. Four of those are complex ions, which we calculated in salts of our own choice. We haven't compared this nucleus's calculated couplings with measured ones.", "Spin–orbit coupling is left out, which can move the gradients at and beside Ir. In our tests it moved some heavy elements' by next to nothing, and Bi's in Bi₂Se₃ by over half.", "The gradients are those of the magnetic state, whose order, uneven filling of the orbitals or slight distortion can give a site a gradient or an asymmetry that the structure's symmetry forbids.", "The gradient at Ru depends on how its open d shell is filled, which spin–orbit coupling, left out here, can change. In our tests on four salts of Fe with nearly degenerate d orbitals, the splittings were mostly 1.6 to 3 times too large.", "The remaining notes are on the crystal's structure and ground state.", "The magnetic orders were compared without spin–orbit coupling, which is strong on Ru, and can change which is lowest.", "r²SCAN can choose the wrong magnetic order, or give one to a crystal that really has none."], "caution": "The crystal's structure or ground state is in some doubt; see the notes after the results.", "structure": {"cell": {"a": 5.745, "c": 28.888}, "sites": [["Ba", "6c", 0, 0, 0.1252], ["Ba", "6c", 0, 0, 0.2887], ["Ru", "6c", 0, 0, 0.4097], ["Ir", "3a", 0, 0, 0], ["Ir", "3b", 0, 0, 0.5], ["O", "18h", 0.1544, 0.8456, 0.4539], ["O", "18h", 0.1648, 0.8352, 0.0401]], "relaxed_in": "r²SCAN", "starting_structure": "a calculated one from the Alexandria database"}, "values": {"sites": {"Ru": {"isomer_shift_mm_per_s": -0.24, "quadrupole_coupling_mm_per_s": -0.04, "Vzz_1e21_V_per_m2": -0.55, "asymmetry": 0, "Vzz_axis": "along c", "contact_hyperfine_field_T": null}}}, "ground_state": {"method": "r²SCAN", "program": "dft", "energy_above_hull_meV_per_atom": 7, "magnetic_order": "antiferromagnetic", "kind_of_order_is_decided_in_this_method": false}, "notes_on_the_results": {"notes": ["At Ru the calculation gives a contact hyperfine field of size 35.4 T.", "By Löwdin's projections, Ru's d orbitals hold 6.22 electrons, and dxy + dx²−y² − (dxz + dyz)/2 − dz² is −0.02, with z along the axis of Vzz. These counts move charge from anions to cations, so they compare only between sites with like neighbours, and to about 0.03 electron. A positive imbalance makes Vzz more positive, but uneven p orbitals, which aren't counted, often outweigh it.", "The remaining notes are on the crystal's structure and ground state.", "The magnetic order is undecided, since a last start reached a state below the one that is given, and no other orders were tried there.", "Relaxed from bonds that are long and short in turn from ion to ion, which the starting structure's symmetry forbids, the crystal reaches a state with opposed spins that lies 23 meV per Ru below the state that is given, with a gap of about 0.6 eV. That shifts atoms by up to 0.30 Å, and the gain includes any tilts or other moves that come with it. So it would distort, and the values are the undistorted crystal's.", "Without a U, the gap in r²SCAN of a compound with moments on an open d shell can be several times too narrow."]}, "run_times": {"this_property": ["r²SCAN single point with electric field gradients (20 atoms, 200 k-points, spin-polarised): 34 s on 16 vCPUs (AMD EPYC).", "r²SCAN single point (20 atoms, 200 k-points, spin-polarised): 40 s on 16 vCPUs (AMD EPYC).", "Together these used 20 vCPU-minutes."]}}